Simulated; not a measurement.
{"formula": "K6TiF12", "space_group": "R-3", "property": "orbital make-up of the electronic states", "method": {"name": "r²SCAN, with Löwdin's projections of the states", "program": "our DFT code", "known_error": "In our tests on 61 crystals, our DFT code and VASP agreed within 0.05 eV on a centre and 1 point on a share nine times in ten, but another choice of orbitals often changes a share by 10 to 60% of itself, and typically moves a centre by 0.1 eV, or by 0.3 for an early metal's d and 0.7 for a metal's p."}, "notes": ["Our DFT code projects the states on free atoms' orbitals, made orthogonal by Löwdin's method, and our own script averages over energy, so counts and shares are approximate.", "A shell's centre is the mean energy of the middle 80% of its filled states, over all its element's atoms, and its marks are the means around their 10% and 90% points. Its count includes its share of the bonds, so a formally empty shell has one too.", "What a shell has below the lowest energy that is counted, as in the 2s bands of N, O and F, is left out, so its count can be short.", "Energies are from the Fermi level, and states are counted down to −12 eV, or −17 for K 3p. A shell may have gaps between its marks, so its centre is a mean and needn't be a level. Weight in a distant band can pull a mark far out, and the centre too.", "Densities of states are of both spins, and are converged to about 5%, except beside narrow peaks and in dips. Those at the Fermi level are averaged over about 0.1 eV, so beside a steep edge they take in its tail.", "The empty d shell of K isn't projected on, though those of Ca, Sr and Ba are. So the other atoms' figures take in part of that weight, and can read up to about a fifth higher than they would beside one of those three.", "The rest of the states lies in shells that aren't named, such as most elements' outer s, or in no orbital, as between the atoms. Most metals' empty p shells aren't projected on, so their neighbours' counts and shares take in part of that weight.", "The remaining notes are on the crystal's structure and ground state.", "r²SCAN can give a metal moments that are too large, or that the real one lacks, and can choose the wrong order."], "caution": "The crystal's structure or ground state is in some doubt; see the notes after the results.", "values": {"filled_shells": {"K 3p": {"electrons_per_atom": 6.0, "centre_eV": -10.51, "lower_mark_eV": -10.6, "upper_mark_eV": -10.4}, "Ti 3d": {"electrons_per_atom": 1.7, "centre_eV": -4.38, "lower_mark_eV": -4.7, "upper_mark_eV": -4.1}, "F 2p": {"electrons_per_atom": 5.6, "centre_eV": -2.48, "lower_mark_eV": -4.2, "upper_mark_eV": -1.5}}, "states_at_the_fermi_level_per_eV_per_atom": 0.65, "mean_states_per_eV_per_atom_in_ranges_from_the_fermi_level": {"−1.5 to 0 eV": 0.25, "−0.3 to 0 eV": 0.19, "0 to 0.3 eV": 0.34, "0 to 1.5 eV": 0.067}, "shares_at_the_fermi_level_percent": {"F 2p": 98, "the rest": 2}, "states_at_the_fermi_level_per_eV_per_atom_of_its_element": {"Ti 3d": 0.0, "F 2p": 1.0}}, "structure": {"cell": {"a": 10.896, "c": 10.353}, "sites": [["K", "18f", 0.069, 0.4771, 0.3199], ["Ti", "3a", 0, 0, 0], ["F", "18f", 0.0438, 0.1596, 0.8982], ["F", "18f", 0.0731, 0.2536, 0.3991]], "relaxed_in": "r²SCAN", "starting_structure": "a calculated one from the Alexandria database"}, "ground_state": {"method": "r²SCAN", "program": "our DFT code", "energy_above_hull_meV_per_atom": 62, "magnetic_order": "ferromagnetic", "kind_of_order_is_decided_in_this_method": false}, "notes_on_the_results": {"notes": ["Within 1.5 eV of the Fermi level the density of states, per eV and atom and averaged over about 0.1 eV, is highest (1.57) at the lower end of that range. Within 1.5 eV of the Fermi level it is lowest (0.000) at the upper end of that range.", "The remaining notes are on the crystal's structure and ground state.", "The magnetic order is undecided, since the lowest states are too close to rank with confidence.", "The ground state's Fermi level lies less than 0.1 eV above a gap of about 1.1 eV, with 1 electron between them for every 19 atoms, and less than 0.1 eV below a gap of about 3.4 eV, with 2 holes between them for every 19 atoms. The crystal's carriers and moments are those of holes in its anions' p bands. A functional without exact exchange spreads such holes too far, and so can a hybrid on the same symmetric structure. A real crystal would probably trap them, on single anions or in bonds between two, and not be a magnetic metal."]}, "run_times": {"this_property": ["Our DFT code, r²SCAN single point with density of states (19 atoms, 5×5×5 k-mesh, 10×10×10 k-mesh for the density of states, spin-polarised): 2.0 min on 16 vCPUs (Intel Xeon)."]}}